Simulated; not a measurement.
{"formula": "Rb2InTiCl6", "space_group": "P2_1/c", "property": "orbital make-up of the electronic states", "method": {"name": "r²SCAN+U+rVV10 (U = 1.4 eV on Ti), with Löwdin's projections of the states", "program": "our DFT code", "known_error": "In our tests on eleven compounds of Cr to Ni, VASP's U, which acts on other orbitals than our DFT code's, gave the d states 1 to 9 points more of the valence edge, in one made the lowest empty state another band's, and moved the d states' centre up by up to 0.4 eV and the anion's p down by up to 0.6 in the five where those were compared, while another choice of orbitals often changes a share by 10 to 60% of itself."}, "notes": ["Our DFT code projects the states on free atoms' orbitals, made orthogonal by Löwdin's method, and our own script averages over energy, so counts and shares are approximate.", "A shell's centre is the mean energy of the middle 80% of its filled states, over all its element's atoms, and its marks are the means around their 10% and 90% points. Its count includes its share of the bonds, so a formally empty shell has one too.", "Energies are from the valence-band top, and states are counted down to −17 eV. A shell may have gaps between its marks, so its centre is a mean and needn't be a level. Weight in a distant band can pull a mark far out, and the centre too.", "The U lowers the filled states of the shell that it acts on and raises the empty ones, so these figures depend on its size.", "The shares of the highest filled and the lowest empty state are means over any states that are degenerate with them. Those within 0.3 eV can differ, since a flatter band nearby can outweigh that state.", "The rest of the states lies in shells that aren't named, such as most elements' outer s, or in no orbital, as between the atoms. Most metals' empty p shells aren't projected on, so their neighbours' counts and shares take in part of that weight.", "These states are calculated without spin–orbit coupling, which would split In 5p and Rb 4p.", "The remaining notes are on the crystal's structure and ground state.", "In our tests on five chlorides and bromides, the gap in r²SCAN with a U was up to 1.5 eV too narrow.", "r²SCAN+U+rVV10 can choose the wrong magnetic order, or give one to a crystal that really has none.", "A U can give moments to a compound with one d electron that really has none, as it does the metal SrVO₃, and VO₂, whose ions really pair."], "caution": "The crystal's structure or ground state is in some doubt; see the notes after the results.", "structure": {"cell": {"a": 7.125, "b": 7.832, "c": 12.781, "beta": 123.92}, "sites": [["Rb", "4e", 0.2884, 0.0792, 0.7564], ["In", "2a", 0, 0, 0], ["Ti", "2d", 0.5, 0, 0.5], ["Cl", "4e", 0.1927, 0.0179, 0.278], ["Cl", "4e", 0.2505, 0.6604, 0.038], ["Cl", "4e", 0.3815, 0.2276, 0.0438]], "relaxed_in": "r²SCAN+U+rVV10 (U = 1.4 eV on Ti)", "starting_structure": "a calculated one from the Alexandria database"}, "values": {"filled_shells": {"Rb 4p": {"electrons_per_atom": 6.0, "centre_eV": -10.19, "lower_mark_eV": -10.2, "upper_mark_eV": -10.1}, "In 5s": {"electrons_per_atom": 1.9, "centre_eV": -2.2, "lower_mark_eV": -5.2, "upper_mark_eV": -0.3}, "In 5p": {"electrons_per_atom": 0.8, "centre_eV": null, "lower_mark_eV": null, "upper_mark_eV": -2.5}, "Ti 3d": {"electrons_per_atom": 2.4, "centre_eV": -2.44, "lower_mark_eV": null, "upper_mark_eV": 0.0}, "Cl 3p": {"electrons_per_atom": 5.6, "centre_eV": -2.99, "lower_mark_eV": -4.2, "upper_mark_eV": -2.0}}, "shares_within_0.3_eV_of_the_valence_band_top_percent": {"Ti 3d": 64, "Cl 3p": 24, "In 5s": 9, "In 5p": 1, "the rest": 2}, "shares_within_0.3_eV_of_the_conduction_band_bottom_percent": {"Ti 3d": 86, "Cl 3p": 9, "In 5p": 2, "the rest": 3}, "shares_of_the_highest_filled_state_percent": {"Ti 3d": 63, "Cl 3p": 25, "In 5s": 9, "the rest": 2}, "shares_of_the_lowest_empty_state_percent": {"Ti 3d": 84, "Cl 3p": 8, "In 5p": 6, "the rest": 3}, "other_spins_edge_below_the_valence_band_top_eV": 0.19, "other_spins_edge_above_the_conduction_band_bottom_eV": 0.62, "top_and_bottom_have_opposite_spins": false}, "ground_state": {"method": "r²SCAN+U+rVV10", "program": "our DFT code", "energy_above_hull_meV_per_atom": 34, "magnetic_order": "ferromagnetic", "kind_of_order_is_decided_in_this_method": false}, "notes_on_the_results": {"notes": ["Part of In 5p lies far down, among the s bands, which pull its lower mark down to −15.2 eV, and can pull its centre too, which comes out at −6.22 eV, so neither is given as a value.", "Part of Ti 3d lies far down, among the s bands, which pull its lower mark down to −7.0 eV, so that isn't given as a value.", "The highest energy at which Rb 4p holds most of the states is −10.11 eV, and the next band begins 4.55 eV above that.", "The remaining notes are on the crystal's structure and ground state.", "The magnetic order is undecided, since the lowest states are too close to rank with confidence. The spins lie 7.1 Å or more apart and hardly couple, so they would be paramagnetic at all but the lowest temperatures.", "The electrons with a U may settle in several states, and this is the lowest that a search found in this cell."]}, "run_times": {"this_property": ["Our DFT code, r²SCAN+U+rVV10 single point with density of states (20 atoms, 48 k-points, 336-point k-mesh for the density of states, spin-polarised): 3.3 min on 16 vCPUs (Intel Xeon)."]}}